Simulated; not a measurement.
{"formula": "RbBaPO4", "space_group": "Pnma", "property": "refractive index and optical absorption", "method": {"name": "r²SCAN by independent particles, moved to HSE06's gap, without excitons, local fields, phonons or spin–orbit coupling", "program": "dft", "known_error": "In our tests on 54 crystals with direct gaps over 1.2 eV, it missed the refractive index measured below the gap by 3% on average, while Abbe numbers were about a quarter too high, and absorption near the edge was often only half the measured."}, "notes": ["The onsets share the error of HSE06's gap. In our tests on 19 crystals other than halides to which it gave over 6 eV, HSE06 missed the measured gap, mostly an edge of absorption, by 0.65 eV on average, and was usually too narrow.", "The remaining notes are on the crystal's structure and ground state.", "The gap in r²SCAN is typically 20 to 30% too narrow, by our tests."], "structure": {"cell": {"a": 7.832, "b": 5.734, "c": 10.082}, "sites": [["Rb", "4c", 0.1562, 0.25, 0.0872], ["Ba", "4c", 0.4946, 0.25, 0.8067], ["P", "4c", 0.2319, 0.25, 0.4158], ["O", "4c", 0.0342, 0.25, 0.4168], ["O", "4c", 0.2994, 0.25, 0.5606], ["O", "8d", 0.2042, 0.5285, 0.8436]], "relaxed_in": "r²SCAN", "starting_structure": "a calculated one from the Materials Project"}, "values": {"refractive_index_at_long_wavelengths": 1.67, "electronic_permittivity": 2.79, "refractive_index_at_589_nm": 1.69, "refractive_index_at_589_nm_by_polarisation": {"along a": 1.69, "along b": 1.68, "along c": 1.68}, "birefringence_at_long_wavelengths": 0.006, "birefringence_at_589_nm": 0.006, "abbe_number": 69, "onset_of_direct_absorption_at_1_per_μm_eV": 7.34, "onset_above_band_gap_eV": 0.38, "onset_of_direct_absorption_at_10_per_μm_eV": 7.95, "direct_absorption_at_589_nm_per_μm": 0, "efficiency_of_an_ideal_solar_cell_0.5_μm_thick_by_direct_absorption_percent": 0.0}, "ground_state": {"method": "r²SCAN", "program": "dft", "energy_above_hull_meV_per_atom": 0, "magnetic_order": "none"}, "notes_on_the_results": {"notes": ["Every transition is moved up by 0.98 eV, which makes the least direct gap 6.97 eV, as in HSE06. That is also its band gap.", "The transition across r²SCAN's least direct gap, at Γ, is forbidden or nearly so: its Kane energy 2|p|²/m is under 0.01 eV. The first transition at that point whose mean Kane energy is 1 eV or more lies 0.98 eV higher.", "Direct absorption that is under 1 per μm, but can still matter in a thick piece, begins at the least direct gap of 6.97 eV.", "Some polarisation reaches 1 per μm at 7.23 eV, and at 7.79 eV all of them do, a spread of 0.56 eV. By axis, it is first reached at 7.79 eV along a, 7.23 eV along b and 7.30 eV along c.", "Up to 14 eV, the mean ε₂, smoothed, has peaks of 2.0 at 8.4 eV, 3.3 at 10.2 eV and 2.5 at 11.9 eV."]}, "run_times": {"this_property": ["HSE06 single point with band energies (28 atoms, 18 k-points, bands at 7 k-points): 38 s on 16 vCPUs (AMD EPYC).", "r²SCAN single point with independent-particle optics, 2 runs (28 atoms, 54 k-points): 34 s (1 k-point for the optics, 82 empty bands) and 17 min (119 empty bands) on 4 vCPUs (AMD EPYC).", "Together these used 82 vCPU-minutes."]}}